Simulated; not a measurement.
{"formula": "Pb2SnO4", "space_group": "P4_2/mbc", "property": "lattice thermal conductivity", "of": {"temperature_K": 600}, "method": {"name": "the phonons' Boltzmann equation with three-phonon, four-phonon and isotope scattering, and wave-like tunnelling between branches, on forces from r²SCAN", "program": "The DFT code, phono3py 4.13 and FourPhonon 1.3, with our own scripts for the force constants", "known_error": "In our test of r²SCAN near 300 K on 7 crystals with such strongly damped phonons, it was typically a factor of 1.4 from the measured value, and mostly too low."}, "notes": ["The crystal is taken as perfectly ordered, and any mixing of its elements on one kind of site, as in a solid solution, would usually lower the conductivity, and greatly if their masses differ widely.", "The conductivity is a mean over directions, for the perfect lattice as it is at 0 K, whether or not that survives to this temperature.", "The force constants were fitted to the forces in 50 randomly displaced supercells, with Born charges found by perturbation theory with r²SCAN.", "The strongest bonds set the cubic forces' share, which says little of a loosely held atom.", "The carriers' medians are weighted by the heat that each mode carries, and that of the free path needn't be the product of the other two. These medians follow whichever modes still carry the heat, so more scattering can raise them.", "Branches are counted from the lowest at each wavevector.", "The phonons' mesh has 225 wavevectors, and a listed mode's share of the heat is that of all its equivalent wavevectors together. The modes nearest Γ also stand for the longer waves that the mesh misses, so their shares, and those of the lowest frequencies, depend on the mesh. The four-phonon rates are sampled at random, so the lifetime and share of a mode that is scattered mostly that way can be far off.", "Tunnelling between branches is in the conductivity, and is left out of the shares of the heat and of the medians.", "Wavevectors q are in the reciprocal axes of the conventional cell.", "The vibrations are calculated without spin–orbit coupling, which can shift them with such heavy atoms.", "The remaining notes are on the crystal's structure and ground state.", "The gap in r²SCAN is typically 20 to 30% too narrow, by our tests.", "With spin–orbit coupling a gap in r²SCAN is usually too narrow, so it needn't be nearer the real one than the gap without."], "caution": "Some of these results are doubtful; see the notes after them.", "structure": {"cell": {"a": 8.807, "c": 6.347}, "sites": [["Pb", "8h", 0.1431, 0.1617, 0], ["Sn", "4d", 0, 0.5, 0.25], ["O", "8g", 0.335, 0.835, 0.25], ["O", "8h", 0.0962, 0.6231, 0]], "relaxed_in": "r²SCAN", "starting_structure": "a calculated one from the Materials Project"}, "values": {"conductivity_W_per_m_K": 1.7, "conductivity_by_axis_W_per_m_K": {"a": 1.4, "b": 1.4, "c": 2.5}, "isotopically_pure_conductivity_W_per_m_K": 1.7, "conductivity_in_100_nm_grains_W_per_m_K": 1.4, "conductivity_by_axis_within_one_100_nm_grain_W_per_m_K": {"a": 1.0, "b": 1.0, "c": 2.0}, "frequency_below_which_heat_is_carried_in_100_nm_grains_cm-1": {"50%": 35, "90%": 278}, "percent_of_heat_by_the_lowest_three_branches_in_100_nm_grains": 49, "lattice_thermal_diffusivity_mm2_per_s": 0.78, "isochoric_heat_capacity_MJ_per_m3_K": 2.23, "heat_carriers": {"median_free_path_nm": 22, "median_speed_km_per_s": 1.8, "median_lifetime_ps": 12, "percent_of_heat_capacity_that_carries_half_the_heat": 0.64}, "frequency_below_which_heat_is_carried_cm-1": {"50%": 28, "90%": 260}, "percent_of_heat_by_frequency_cm-1": {"0 to 50": 69, "50 to 100": 8, "100 to 150": 4, "150 to 200": 5, "200 to 250": 4, "250 to 300": 5, "300 to 350": 2, "over 350": 5}, "percent_of_heat_by_branch": {"1": 22, "2": 21, "3": 17, "4": 4, "5": 2, "6": 1, "7 to 84": 32}, "modes_that_carry_the_most_heat": [{"branch": 3, "at": "q = (0, 0, 1/9)", "equivalent_wavevectors": 2, "frequency_cm-1": 24, "speed_km_per_s": 3.6, "lifetime_ps": 55, "percent_of_heat": 5.7}, {"branch": 3, "at": "q = (1/5, 0, 0)", "equivalent_wavevectors": 4, "frequency_cm-1": 21, "speed_km_per_s": 2.7, "lifetime_ps": 34, "percent_of_heat": 5.6}, {"branch": 2, "at": "q = (1/5, 0, 0)", "equivalent_wavevectors": 4, "frequency_cm-1": 16, "speed_km_per_s": 2.0, "lifetime_ps": 49, "percent_of_heat": 4.6}, {"branch": 2, "at": "q = (1/5, 0, 1/9)", "equivalent_wavevectors": 8, "frequency_cm-1": 18, "speed_km_per_s": 1.7, "lifetime_ps": 41, "percent_of_heat": 4.4}, {"branch": 3, "at": "q = (1/5, 0, 1/9)", "equivalent_wavevectors": 8, "frequency_cm-1": 29, "speed_km_per_s": 2.8, "lifetime_ps": 15, "percent_of_heat": 4.1}, {"branch": 2, "at": "q = (1/5, 1/5, 1/9)", "equivalent_wavevectors": 8, "frequency_cm-1": 25, "speed_km_per_s": 2.0, "lifetime_ps": 25, "percent_of_heat": 3.3}, {"branch": 1, "at": "q = (1/5, 0, 0)", "equivalent_wavevectors": 4, "frequency_cm-1": 12, "speed_km_per_s": 1.6, "lifetime_ps": 56, "percent_of_heat": 3.1}, {"branch": 1, "at": "q = (1/5, 0, 1/9)", "equivalent_wavevectors": 8, "frequency_cm-1": 18, "speed_km_per_s": 1.8, "lifetime_ps": 26, "percent_of_heat": 3.0}], "heat_capacity_weighted_anharmonic_linewidth_percent_of_frequency": 5.6, "cubic_forces_at_classical_thermal_displacements_percent_of_harmonic": 24, "four_phonon_percent_of_heat_carrying_phonons_scattering": 21, "tunnelling_percent_of_conductivity": 22}, "ground_state": {"method": "r²SCAN", "program": "dft", "energy_above_hull_meV_per_atom": 0, "magnetic_order": "none"}, "notes_on_the_results": {"notes": ["The conductivity would be 23% higher without four-phonon scattering, and 1% lower in the relaxation-time approximation.", "Our own correction for the longest sound waves, which phono3py's mesh samples poorly, gives 12% of the conductivity.", "The grains' walls are taken to scatter every phonon. The conductivity in grains includes 0.38 W/(m K) of tunnelling, which was calculated again with the walls' scattering added to the modes' widths. The values by axis within one grain include tunnelling.", "Tunnelling isn't calculated again for the mean values without four-phonon scattering and with one isotope of each element, but is held at 0.39 W/(m K).", "By the fitted force constants, the lowest optical mode at Γ is 36 cm⁻¹, moving the atoms mostly along c, with 83% of its kinetic energy on Pb and 11% on O; and the lowest mode of the waves that double the cell, at M, is 12 cm⁻¹, moving the atoms mostly perpendicular to c, with 64% of its kinetic energy on Pb, 26% on Sn and 10% on O. Under 40 cm⁻¹ the fit can be off by tens of cm⁻¹, and can hide a weak instability. A mode can be low because its atoms are heavy, so these shares needn't show which atom is held most loosely.", "At 600 K its phonons are strongly damped. Heat then also shifts their frequencies, which is left out, and can change the value by a third or more.", "A separate calculation of its harmonic spectrum, by frozen waves, found no imaginary mode at its own wavevectors.", "The remaining notes are on the crystal's structure and ground state.", "The ground state's band edges weren't searched for again with spin–orbit coupling, so its gap with that may be too wide."]}, "run_times": {"this_property": ["Drawing of randomly displaced supercells: 2 s on 4 vCPUs (Intel Xeon).", "r²SCAN single point, 16 runs: from 20 s (84 atoms, 2 k-points) to 1.9 min (140 atoms, 2 k-points) on 4 vCPUs, summing to 20 min.", "r²SCAN single point, 35 runs: from 9 s (84 atoms, 2 k-points) to 36 s (140 atoms, 4 k-points) on 16 vCPUs, summing to 12 min.", "r²SCAN single point, 3 runs (4 k-points): from 3 s (112 atoms) to 3 s (140 atoms) on one H100 GPU, summing to 9 s.", "r²SCAN DFPT permittivity and Born charges with their ground state (28 atoms, 45 k-points, further k-points of its own for the field's response): 41 s on 16 vCPUs (AMD EPYC).", "phono3py and FourPhonon, phonon Boltzmann transport with three-phonon scattering and randomly sampled four-phonon processes, after a fit of force constants to given forces (28 atoms, 225 three-phonon q-points): 5.7 min on 16 vCPUs (AMD EPYC).", "Together these used 6.1 vCPU-hours and 9 s of an H100."]}}